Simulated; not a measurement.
{"formula": "Ba2CaYCo8O14", "space_group": "P1", "property": "refractive index and optical absorption", "method": {"name": "r²SCAN+U by independent particles, moved to HSE06's gap, without excitons, local fields, phonons or spin–orbit coupling", "program": "dft", "known_error": "We have no test on magnets, and in our tests on 54 other crystals with direct gaps over 1.2 eV, it missed the refractive index measured below the gap by 3% on average."}, "notes": ["In a magnet one shift for all transitions is crude, and those within an ion's own shell, which colour many such crystals, are missing.", "The onsets share the error of HSE06's gap. In our tests on 44 magnetic insulators of 3d metals, HSE06 missed the measured gap, mostly an edge of absorption, by 0.7 eV on average, and was usually too wide.", "The remaining notes are on the crystal's structure and ground state.", "In our tests on oxides, the gap in r²SCAN with a U missed measured ones by 0.5 eV on average, and was about as often too wide as too narrow.", "r²SCAN+U can choose the wrong magnetic order, or give one to a crystal that really has none.", "With a U, an order of the d orbitals can distort a crystal far more than it really does."], "caution": "Some of these results are doubtful; see the notes after them.", "values": {"refractive_index_at_long_wavelengths": 2.07, "electronic_permittivity": 4.3, "refractive_index_at_589_nm": 2.27, "refractive_index_at_589_nm_by_polarisation": {"at 29° from a": 2.21, "at 27° from c": 2.29, "at 58° from b": 2.32}, "birefringence_at_long_wavelengths": 0.057, "birefringence_at_589_nm": 0.113, "abbe_number": null, "onset_of_direct_absorption_at_1_per_μm_eV": 2.15, "onset_above_band_gap_eV": 0.11, "onset_of_direct_absorption_at_10_per_μm_eV": 3.21, "direct_absorption_at_589_nm_per_μm": 0.94, "efficiency_of_an_ideal_solar_cell_0.5_μm_thick_by_direct_absorption_percent": 18.5}, "structure": {"cell": {"a": 6.273, "b": 6.333, "c": 10.253, "alpha": 89.43, "beta": 89, "gamma": 60.52}, "sites": [["Ba", "1a", 0, 0, 0], ["Ba", "1a", 0.3128, 0.3357, 0.4889], ["Ca", "1a", 0.9898, 0.0112, 0.6224], ["Y", "1a", 0.3217, 0.3372, 0.1239], ["Co", "1a", 0.3171, 0.8264, 0.3108], ["Co", "1a", 0.4728, 0.5086, 0.8075], ["Co", "1a", 0.4993, 0.0139, 0.8057], ["Co", "1a", 0.6444, 0.6763, 0.5517], ["Co", "1a", 0.6551, 0.6703, 0.0556], ["Co", "1a", 0.8118, 0.861, 0.3086], ["Co", "1a", 0.837, 0.334, 0.3076], ["Co", "1a", 0.9959, 0.4902, 0.8065], ["O", "1a", 0.1397, 0.6798, 0.2361], ["O", "1a", 0.1511, 0.6878, 0.7722], ["O", "1a", 0.1864, 0.1672, 0.2663], ["O", "1a", 0.1942, 0.1878, 0.7176], ["O", "1a", 0.3312, 0.7571, 0.496], ["O", "1a", 0.4581, 0.5479, 0.9929], ["O", "1a", 0.4908, 0.9878, 0.9968], ["O", "1a", 0.6519, 0.671, 0.7407], ["O", "1a", 0.6602, 0.6735, 0.238], ["O", "1a", 0.6757, 0.1778, 0.2261], ["O", "1a", 0.68, 0.1898, 0.7816], ["O", "1a", 0.739, 0.8963, 0.4981], ["O", "1a", 0.8293, 0.3618, 0.4955], ["O", "1a", 0.9733, 0.4567, 0.9977]], "relaxed_in": "r²SCAN+U (U = 2.3 eV on Co)", "starting_structure": "a calculated one from the Materials Project"}, "ground_state": {"method": "r²SCAN+U", "program": "dft", "energy_above_hull_meV_per_atom": 18, "magnetic_order": "antiferromagnetic"}, "notes_on_the_results": {"notes": ["Every transition is moved up by 1.03 eV, which makes the least direct gap 2.08 eV, as in HSE06. The band gap in HSE06 is 2.05 eV, and without phonons nothing is absorbed between the two.", "The transition across r²SCAN+U's least direct gap is forbidden or nearly so: its Kane energy 2|p|²/m is under 0.01 eV. No transition at that point up to 3.0 eV higher has a mean Kane energy of 1 eV.", "Some polarisation reaches 1 per μm at 2.08 eV, and at 2.29 eV all of them do, a spread of 0.20 eV. The first polarisation lies at 20° from a and the last at 36° from c, 74° apart. In between, the strongest absorption falls back to 1.5 per μm, at 2.14 eV.", "Up to 9 eV, the mean ε₂, smoothed by 0.1 eV, has a peak of 2.4 at 5.1 eV.", "Light of 589 nm lies above the direct gap, so the index there is the real part of a complex one, which we haven't tested and which can change fast with the wavelength. The mean index rises by 0.1333 from 656 to 486 nm, for an Abbe number of 9.5, which doesn't count, since the crystal absorbs at or near those wavelengths.", "Sunlight (AM1.5G) offers 13.6 mA/cm² above the band gap of 2.05 eV, of which a film 500 nm thick on a mirror, with no reflection at its front, absorbs 11.5. With only the radiative loss of a perfect absorber with that gap, a film's efficiency would be 18.5%.", "The remaining notes are on the crystal's structure and ground state.", "The crystal's relaxation began in space group Cm with 26 atoms in the primitive cell, and didn't keep that symmetry."]}, "run_times": {"this_property": ["HSE06 single point with band energies (52 atoms, 8 k-points, bands at 4 k-points, spin-polarised): 2.2 min on 32 vCPUs (AMD EPYC).", "r²SCAN+U single point with independent-particle optics (52 atoms, 72 k-points, 36-point k-mesh for the optics, 534 bands, k·p interpolation between the k-points, spin-polarised): 9.7 min on 16 vCPUs (AMD EPYC).", "r²SCAN+U single point with independent-particle optics (52 atoms, 72 k-points, 1 k-point for the optics, 186 empty bands, spin-polarised): 19 min on 16 vCPUs (AMD EPYC).", "Together these used 8.9 vCPU-hours."]}}